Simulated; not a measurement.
{"formula": "CsLiMnS2", "space_group": "I-4m2", "property": "magnetocrystalline anisotropy and orbital moments", "method": {"name": "r²SCAN with spin–orbit coupling, in the projected form, by second variation", "program": "dft", "known_error": "On insulators with first-row d³ or high-spin d⁵ ions in our tests, it missed the measured anisotropy by up to 0.35 meV per magnetic atom. On eight of those in the DFT code, second variation missed by up to 0.13 meV, which was half of that crystal's measured value, and gave the wrong sign for one with a tiny anisotropy. r²SCAN has no unique form for spins that can tilt. On 60 random magnets with small cells, in the DFT code but with older PAW data and coarser k-meshes, the spin–orbit part in its multicollinear form, which we trust less, differed from the projected form's by a median of 21%, and had the other sign for 6. In the projected form, second variation came within 10% of self-consistent runs for 56 of the 58 of those that had both."}, "notes": ["In the calculated order, spins are opposed in all of the Mn–Mn pairs at 4.13 Å and in none at 5.84 Å. The real crystal's pattern can be another.", "The anisotropy is for 0 K, and includes the dipolar energy. We haven't tested the orbital moments against measurements.", "The remaining notes are on the crystal's structure and ground state.", "r²SCAN can choose the wrong magnetic order, or give one to a crystal that really has none."], "caution": "The crystal's structure or ground state is in some doubt; see the notes after the results.", "values": {"anisotropy_constant_MJ_per_m3": 0.069, "anisotropy_energy_meV_per_magnetic_atom": 0.052, "easy_axis": "c", "direction_is_clear_of_the_known_error": false, "orbital_moments_μB": {"spins along c": {"Mn": 0.007}, "spins along [1 −1 0]": {"Mn": 0.006}}}, "structure": {"cell": {"a": 4.132, "c": 14.076}, "sites": [["Cs", "2a", 0, 0, 0], ["Li", "2c", 0, 0.5, 0.25], ["Mn", "2d", 0, 0.5, 0.75], ["S", "4e", 0, 0, 0.3405]], "relaxed_in": "r²SCAN", "starting_structure": "a calculated one from the Materials Project"}, "ground_state": {"method": "r²SCAN", "program": "dft", "energy_above_hull_meV_per_atom": 0, "magnetic_order": "antiferromagnetic"}, "notes_on_the_results": {"notes": ["Spin–orbit coupling is added to the collinear state by second variation. In r²SCAN the spin moments within atomic spheres are Mn ±4.10 μB. Without spin–orbit coupling, and on a rough k-mesh, the gap is about 2.6 eV.", "The easiest direction comes out as c. Spins along [1 −1 0] cost 0.052 meV per magnetic atom more, and along [110], the hardest, 0.053. The barrier between the first two is K = 0.069 MJ/m³. In our tests on insulators semilocal functionals have missed by as much as this K, so which direction is easiest is in some doubt. The order has less symmetry than the crystal, and this is for the domain whose spins are reversed by the shortest step along [1 −1 1] and kept by that along [111].", "In meV per magnetic atom, the energy along [1 −1 0] less that along c is made of +0.0244 from spin–orbit coupling in second variation and +0.0278 from the dipolar fields between the atoms (without a sample's shape). Half the change in each element's spin–orbit energy is Cs +0.0005, Li +0.0000, Mn +0.0086, S +0.0152. That splits what two elements cause together equally between them, and would add up to the first part if second order were exact.", "Orbital moments are means over a site's atoms, projected on orthogonalised (Löwdin) atomic orbitals, in second variation, and positive where parallel to the atom's spin.", "The dipolar part is summed over the spin density of the run without spin–orbit coupling. It leaves out each atom's field on itself, taking an atom to be all the points that lie nearest to it. With touching spheres as the atoms, it would be +0.0320 meV per magnetic atom, in place of +0.0278.", "In its projected form, r²SCAN sees the spin density only along the direction that is being tested, so a tilt of the spins away from that direction has no exchange field.", "The finest k-mesh has 288 points, with a smearing of 0.05 eV. The directions are compared by their free energies at that smearing. The PAW data and the cutoff, of 528 eV, are the defaults of the DFT code.", "The remaining notes are on the crystal's structure and ground state.", "Without a U, the gap in r²SCAN of a compound with moments on an open d shell can be several times too narrow."]}, "run_times": {"this_property": ["r²SCAN single point (10 atoms, 36 k-points, spin-polarised): 47 s on 4 vCPUs (Intel Xeon).", "NumPy and SciPy, dipolar sum over the spin density: 11 s on 4 vCPUs (Intel Xeon).", "r²SCAN single point with force-theorem magnetic anisotropy, continued from the converged state, 2 runs (10 atoms, 36 k-points, spin-polarised): 34 s and 1.8 min (288-point k-mesh for the non-self-consistent bands) on 4 vCPUs (Intel Xeon).", "Together these used 13 vCPU-minutes."]}}